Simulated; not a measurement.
{"series": "Ru in the voids of amorphous compounds that are half Ta", "what_changes": "the other half", "about": "These values are gathered from the members' own records, and the series may have further members that aren't given here. A pair of members is compared in the methods that have both. The methods disagree on it if two put it in opposite orders, each by more than any stated margin, and it's otherwise too close to tell if one is within that margin. Signs are counted likewise. A percentage is null where the mean size is within the margin. Agreement between methods doesn't show that they're right.", "quantities": [{"quantity": "the mean solution energy of an extra atom that was put into a void, against its element, in eV", "methods_and_checks": ["Plane-wave PAW DFT, on paths that a learned potential proposed, in cells of 100 to 120 atoms that learned potentials quenched. The other methods are single points on them, and PBEsol's and RPBE's are scaled to their own volumes. This missed its check. It rests on three loose measurements of Cu's activation energy, with a mark of 25% on average. The last probably includes the energy of solution, and our mean top over the element is 58% under it. We found no value that we could use for amorphous Ta–N, Ta–Si–N, Ti–Si–N, W–N or a carbide. In 32 scored cases in metallic glasses the same barrier was on average 53% off, and too low in all. So these single hops' barriers and rates shouldn't be taken for those of long-range diffusion. No solution energy was checked. Sites differ, so in nitrides and carbides a case's mean solution energy has a standard error of about 0.24 eV (34% of its typical size), and its mean barrier one of 0.23 eV (18%). In other hosts those are 0.16 eV (26%) and 0.18 eV (16%)."], "members": [{"member": "amorphous TaC", "note": "Its record has doubts on 4 of 6 places.", "r²SCAN": -0.21, "PBEsol": -0.52, "RPBE": -0.18}, {"member": "amorphous Ta₅₀C₂₅N₂₅", "note": "Its record has doubts on 2 of 6 places.", "r²SCAN": 0.23, "PBEsol": -0.03, "RPBE": 0.29}, {"member": "amorphous TaN", "note": "Its record has doubts on 2 of 6 places.", "PBEsol": 0.58, "RPBE": 0.95}, {"member": "amorphous Ta₅₀N₃₂O₁₈", "note": "Its record has doubts on 4 of 6 places.", "PBEsol": 0.72, "RPBE": 0.96}]}, {"quantity": "the mean barrier of the lowest single hop that was found from where it came to rest, in eV", "methods_and_checks": ["Plane-wave PAW DFT, on paths that a learned potential proposed, in cells of 100 to 120 atoms that learned potentials quenched. The other methods are single points on them, and PBEsol's and RPBE's are scaled to their own volumes. This missed its check. It rests on three loose measurements of Cu's activation energy, with a mark of 25% on average. The last probably includes the energy of solution, and our mean top over the element is 58% under it. We found no value that we could use for amorphous Ta–N, Ta–Si–N, Ti–Si–N, W–N or a carbide. In 32 scored cases in metallic glasses the same barrier was on average 53% off, and too low in all. So these single hops' barriers and rates shouldn't be taken for those of long-range diffusion. No solution energy was checked. Sites differ, so in nitrides and carbides a case's mean solution energy has a standard error of about 0.24 eV (34% of its typical size), and its mean barrier one of 0.23 eV (18%). In other hosts those are 0.16 eV (26%) and 0.18 eV (16%)."], "members": [{"member": "amorphous TaC", "note": "Its record has doubts on 4 of 6 places.", "r²SCAN": 1.38, "PBEsol": 1.32, "RPBE": 1.27}, {"member": "amorphous Ta₅₀C₂₅N₂₅", "note": "Its record has doubts on 2 of 6 places.", "r²SCAN": 2.05, "PBEsol": 2.04, "RPBE": 1.88}, {"member": "amorphous TaN", "note": "Its record has doubts on 2 of 6 places.", "r²SCAN": 1.61, "PBEsol": 1.69, "RPBE": 1.45}, {"member": "amorphous Ta₅₀N₃₂O₁₈", "note": "Its record has doubts on 4 of 6 places.", "r²SCAN": 1.69, "PBEsol": 1.56, "RPBE": 1.48}], "agreement": {"margin": 0.05, "all methods": {"on_each_member's_sign": {"agree": 4, "disagree": 0}, "on_each_pair's_order": {"agree": 5, "disagree": 1}}, "PBEsol against r²SCAN": {"on_each_member's_sign": {"agree": 4, "disagree": 0}, "on_each_pair's_order": {"agree": 5, "disagree": 1}, "mean_difference": -0.03, "mean_absolute_difference_as_percent_of_the_mean_size": 4.2, "mean_absolute_difference_in_changes_between_members_as_percent_of_their_mean_size": 32.5}, "RPBE against r²SCAN": {"on_each_member's_sign": {"agree": 4, "disagree": 0}, "on_each_pair's_order": {"agree": 5, "disagree": 0, "too_close_to_tell": 1}, "mean_difference": -0.162, "mean_absolute_difference_as_percent_of_the_mean_size": 9.7, "mean_absolute_difference_in_changes_between_members_as_percent_of_their_mean_size": 14.8}}}, {"quantity": "the mean energy at that hop's top, against the guest's element, in eV", "methods_and_checks": ["Plane-wave PAW DFT, on paths that a learned potential proposed, in cells of 100 to 120 atoms that learned potentials quenched. The other methods are single points on them, and PBEsol's and RPBE's are scaled to their own volumes. This missed its check. It rests on three loose measurements of Cu's activation energy, with a mark of 25% on average. The last probably includes the energy of solution, and our mean top over the element is 58% under it. We found no value that we could use for amorphous Ta–N, Ta–Si–N, Ti–Si–N, W–N or a carbide. In 32 scored cases in metallic glasses the same barrier was on average 53% off, and too low in all. So these single hops' barriers and rates shouldn't be taken for those of long-range diffusion. No solution energy was checked. Sites differ, so in nitrides and carbides a case's mean solution energy has a standard error of about 0.24 eV (34% of its typical size), and its mean barrier one of 0.23 eV (18%). In other hosts those are 0.16 eV (26%) and 0.18 eV (16%)."], "members": [{"member": "amorphous TaC", "note": "Its record has doubts on 4 of 6 places.", "r²SCAN": 1.17, "PBEsol": 0.8, "RPBE": 1.09}, {"member": "amorphous Ta₅₀C₂₅N₂₅", "note": "Its record has doubts on 2 of 6 places.", "r²SCAN": 2.28, "PBEsol": 2.01, "RPBE": 2.17}, {"member": "amorphous TaN", "note": "Its record has doubts on 2 of 6 places.", "r²SCAN": 2.45, "PBEsol": 2.27, "RPBE": 2.4}, {"member": "amorphous Ta₅₀N₃₂O₁₈", "note": "Its record has doubts on 4 of 6 places.", "r²SCAN": 2.39, "PBEsol": 2.28, "RPBE": 2.44}], "agreement": {"margin": 0.05, "all methods": {"on_each_member's_sign": {"agree": 4, "disagree": 0}, "on_each_pair's_order": {"agree": 5, "disagree": 0, "too_close_to_tell": 1}}, "PBEsol against r²SCAN": {"on_each_member's_sign": {"agree": 4, "disagree": 0}, "on_each_pair's_order": {"agree": 5, "disagree": 0, "too_close_to_tell": 1}, "mean_difference": -0.233, "mean_absolute_difference_as_percent_of_the_mean_size": 11.2, "mean_absolute_difference_in_changes_between_members_as_percent_of_their_mean_size": 22.0}, "RPBE against r²SCAN": {"on_each_member's_sign": {"agree": 4, "disagree": 0}, "on_each_pair's_order": {"agree": 5, "disagree": 0, "too_close_to_tell": 1}, "mean_difference": -0.0475, "mean_absolute_difference_as_percent_of_the_mean_size": 3.5, "mean_absolute_difference_in_changes_between_members_as_percent_of_their_mean_size": 12.9}}}]}